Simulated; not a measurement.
{"formula": "Bi2MnIrO8", "space_group": "Cmmm", "property": "electric field gradients and quadrupole couplings", "method": {"name": "r²SCAN+U (U = 1.7 eV on Mn)", "program": "our DFT code", "known_error": "In our tests on 74 crystals, none a known magnet or with a U, 83 quadrupole couplings lay typically 10% from the measured ones, but small ones can be far off, and in four salts with nearly degenerate d orbitals Fe's Mössbauer splittings were mostly 1.6 to 3 times too large."}, "notes": ["The gradients are for atoms at rest. Vzz is the tensor's principal value of largest size. A coupling is the size of eQVzz/h, for the isotope's tabulated quadrupole moment Q (Stone, IAEA, INDC(NDS)-0833, 2021, and for Bi arXiv:2503.19488). A site's number counts its element's sites in the structure's order. The gradients are calculated with harder PAW data than usual, which can change the gradients at elements other than Bi by about a tenth.", "Spin–orbit coupling is left out, which can move the gradients at and beside Bi and Ir. In our tests it moved some heavy elements' by next to nothing, and Bi's in Bi₂Se₃ by over half.", "The gradient at Ir is less sure than the known error says. In our repeats of gradients over 0.3 × 10²¹ V/m² that passed our other checks, our DFT code's and VASP's sizes differed by over a quarter at 17 of 48 sites of Ni and 12 of 44 of Ir, against 4% of all others.", "The gradients are those of the magnetic state, whose order, uneven filling of the orbitals or slight distortion can give a site a gradient or an asymmetry that the structure's symmetry forbids. Where it makes a site's atoms differ, the largest is given. An NQR line leaves out the hyperfine field of that order, which would split it.", "The remaining notes are on the crystal's structure and ground state.", "The magnetic orders were compared without spin–orbit coupling, which is strong on Ir, and can change which is lowest.", "r²SCAN+U can choose the wrong magnetic order, or give one to a crystal that really has none."], "caution": "Some of these results are doubtful; see the notes after them.", "values": {"sites": {"Bi": {"Vzz_1e21_V_per_m2": 15.0, "asymmetry": 0.93, "isotope": "209Bi", "quadrupole_coupling_size_MHz": 153, "highest_NQR_line_MHz": 23.6}, "Mn": {"Vzz_1e21_V_per_m2": 1.2, "asymmetry": 0.3, "isotope": "55Mn", "quadrupole_coupling_size_MHz": 9.61, "highest_NQR_line_MHz": 2.83}, "O1": {"Vzz_1e21_V_per_m2": -11.0, "asymmetry": 0.26, "isotope": "17O", "quadrupole_coupling_size_MHz": 6.84, "highest_NQR_line_MHz": 2.03}, "O2": {"Vzz_1e21_V_per_m2": -9.8, "asymmetry": 0.14, "isotope": "17O", "quadrupole_coupling_size_MHz": 6.07, "highest_NQR_line_MHz": 1.81}, "O3": {"Vzz_1e21_V_per_m2": -11.0, "asymmetry": 0.68, "isotope": "17O", "quadrupole_coupling_size_MHz": 6.79, "highest_NQR_line_MHz": 1.9}}}, "structure": {"cell": {"a": 6.65, "b": 6.78, "c": 6.763}, "sites": [["Bi", "4k", 0, 0, 0.2477], ["Mn", "2b", 0.5, 0, 0], ["Ir", "2c", 0.5, 0, 0.5], ["O", "4g", 0.2095, 0, 0], ["O", "4h", 0.2137, 0, 0.5], ["O", "8n", 0, 0.3222, 0.2624]], "relaxed_in": "r²SCAN+U (U = 1.7 eV on Mn)", "starting_structure": "a calculated one from the Alexandria database"}, "ground_state": {"method": "r²SCAN+U", "program": "our DFT code", "energy_above_hull_meV_per_atom": 124, "magnetic_order": "antiferromagnetic", "kind_of_order_is_decided_in_this_method": false}, "notes_on_the_results": {"notes": ["By Löwdin's projections, Bi's p orbital along the axis of Vzz holds 0.52 electrons, and the two across it 0.54 each on average. These counts move charge from anions to cations, so they compare only between sites with like neighbours, and to about 0.03 electron. In our tests an imbalance of under 0.2 electron followed the gradient poorly.", "At Mn, Ir, O1, O2 and O3, a coarser mesh of k-points may change the gradient by up to a quarter, or by 0.04 × 10²¹ V/m² where it is small.", "Where the asymmetry is near 1, Vzz's sign and axis say little.", "The remaining notes are on the crystal's structure and ground state.", "The electrons with a U may settle in several states, and this is the lowest that a search found in this cell.", "The crystal comes out as a metal with its U, which suits insulators: a U favours moments, and an order of charges or orbitals that would open a gap can be missed."]}, "run_times": {"this_property": ["Our DFT code, r²SCAN+U single point with electric field gradients, 2 runs (24 atoms, spin-polarised, 800 eV cutoff): 3.1 min (288 k-points) and 7.7 min (600 k-points) on 16 vCPUs (Intel Xeon).", "Our DFT code, r²SCAN+U single point (24 atoms, 288 k-points, spin-polarised): 45 s on 16 vCPUs (AMD EPYC).", "Together these used 3.1 vCPU-hours."]}}